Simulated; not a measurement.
{"property": "how strain changes a hop's barrier", "host": "zinc-blende BAs", "formula": "BAs", "defect": "an interstitial Li", "symbol": "Li_i", "method": "Plane-wave PAW DFT, in a supercell of 256 sites with one k-point away from Γ, Gaussian smearing of 0.01 eV and no symmetry, at 0 K and without vibrations, dispersion or spin–orbit coupling. The starts are the lowest form and the highest saddle of the lowest path for long-range travel that a search with elastic bands had found in r²SCAN, without strain and with an older build. r²SCAN relaxed the atoms to 0.005 eV/Å without strain, and to 0.01 at each strain of the series. The saddle, to twice those forces, came from a minimum-mode search that tested its curvature and order once but not its ends, and was mostly followed by relaxations across that mode and our own Newton steps along it. HSE06 and PBEsol each moved the atoms again, without strain. Each method has its own lattice and elastic constants, and its cutoff's middle is 450 eV in r²SCAN, 390 eV in HSE06 and 390 eV in PBEsol. Each relaxed cell was searched for lower electronic states. A strained one starts from the unstrained structure and magnetic order, so another form may come lower under strain. Dipoles come from the stress less the perfect supercell's, averaged over the defect's own symmetry. Charged formation energies have Kumagai and Oba's correction, with r²SCAN's static permittivity and its slope in the strain. Their dipoles take the band edge's own slope, in place of the program's estimated offset. A barrier is a plain difference of energies.", "known_error": "This kind missed its check against measurements. The main methods missed five measured migration volumes, all small, by 93% of their mean size on average. Only one was in a host with a gap, germanium, where r²SCAN has the right sign but over twice the size. No saddle's anisotropy was checked. A migration volume can depend on the supercell's size, mostly in oxides and Ge. In r²SCAN a larger supercell changed 13 of 77 migration volumes by over 10% and 0.5 Å³, with a median of 19% among those. Ten of them were among the 32 in oxides, and two among the five in Ge.", "definitions": "Strain and stress are positive in tension. The conventional cell's a lies along x and its b in the plane of x and y, and tensors are listed as xx, yy, zz, yz, xz and xy. The elastic dipole is minus the formation energy's slope in the strain, with the atoms' chemical potentials fixed. The relaxation volume is that energy's slope in the pressure, where 1 Å³ is 6.24 meV/GPa. It's the crystal's change of volume at a fixed number of sites. An atom's listed neighbours are only its nearest, and may leave out bonds that are over about a tenth longer. A charged defect's values depend on where its electrons go, and have the Fermi level tied to the valence band's top unless they name the conduction band. Where a strain splits either edge, dipoles and slopes take its mean. The barrier is the saddle's energy over the lowest form's, which needn't lie beside it, and leaves out the defect's formation. The migration dipole is the saddle's less the mean over the lowest form's orientations, and a positive migration volume means that pressure raises the barrier. Under biaxial strain the crystal is a film on the named plane with a free face, and under uniaxial stress a bar along the named direction with free sides, both by linear elasticity. Slopes are for the printed orientation under each equivalent plane or direction. The series takes at each sign the one that lowers the energy most, as if the defect could turn, and does so for the form and the saddle separately, so it gives the easiest copy of this hop, which needn't be enough for long-range travel. The barrier's slopes hold only while a strain splits the lowest form's orientations by less than kT.", "notes": ["This charge needn't be the stable one at a given Fermi level."], "host_crystal": {"space_group": "F-43m", "a_b_c_Å": {"r²SCAN": [4.785, 4.785, 4.785], "HSE06": [4.771, 4.771, 4.771], "PBEsol": [4.768, 4.768, 4.768]}, "volume_per_atom_Å3": {"r²SCAN": 13.69, "HSE06": 13.58, "PBEsol": 13.55}, "bulk_modulus_GPa": {"r²SCAN": 140, "HSE06": 146, "PBEsol": 140}, "elastic_constants_in_r²SCAN_GPa": {"C11": 289, "C12": 66, "C44": 157}, "band_gap_eV": {"r²SCAN": 1.38, "HSE06": 1.82, "PBEsol": 1.08}, "gap_under_pressure_meV_per_GPa": {"r²SCAN": -7.0, "HSE06": -6.7, "PBEsol": -7.1}}, "lowest_form": {"charge": 1, "net_spin_μB": 0, "structure_in_r²SCAN": {"point_group_within_0.04_Å": "-43m", "in_words": "One Li lies between the sites, with 4 B at 2.12 Å and 6 As at 2.45 Å.", "nearest_atoms_Å": ["Li 0.00 0.00 0.00", "B 1.22 1.22 1.22", "B 1.22 -1.22 -1.22", "B -1.22 1.22 -1.22", "B -1.22 -1.22 1.22", "As 0.00 0.00 2.45", "As 0.00 0.00 -2.45", "As 0.00 -2.45 0.00", "As 2.45 0.00 0.00", "As -2.45 0.00 0.00", "As 0.00 2.45 0.00"]}, "Bader_charges_and_volumes_in_r²SCAN": "Li +0.84 e and 2.5 Å³; the perfect host's As -0.21 e and 18.7 Å³; the perfect host's B +0.21 e and 8.7 Å³", "elastic_dipole_eV": {"r²SCAN": [6.7, 6.7, 6.7, 0.0, 0.0, 0.0], "HSE06": [6.5, 6.5, 6.5, 0.0, 0.0, 0.0], "PBEsol": [6.5, 6.5, 6.5, 0.0, 0.0, 0.0]}, "relaxation_volume_Å3": {"r²SCAN": 7.6, "HSE06": 7.2, "PBEsol": 7.4}, "relaxation_volume_with_the_Fermi_level_at_the_conduction_band_Å3": {"r²SCAN": 6.5, "HSE06": 6.1, "PBEsol": 6.2}}, "saddle": {"charge": 1, "net_spin_μB": 0, "structure_in_r²SCAN": {"point_group_within_0.04_Å": "3m", "in_words": "One Li lies between the sites, with 3 B at 2.09 Å and 3 As at 2.12 Å.", "nearest_atoms_Å": ["Li 0.00 0.00 0.00", "B -0.51 0.51 -1.96", "B -0.51 -1.96 0.51", "B 1.96 0.51 0.51", "As -1.82 -0.77 -0.77", "As 0.77 1.82 -0.77", "As 0.77 -0.77 1.82"]}, "Bader_charges_and_volumes_in_r²SCAN": "Li +0.83 e and 2.5 Å³", "elastic_dipole_eV": {"r²SCAN": [9.1, 9.1, 9.1, -2.3, 2.3, 2.3], "HSE06": [9.0, 9.0, 9.0, -2.3, 2.3, 2.3], "PBEsol": [8.8, 8.8, 8.8, -2.2, 2.2, 2.2]}, "relaxation_volume_Å3": {"r²SCAN": 10.4, "HSE06": 9.9, "PBEsol": 10.0}, "relaxation_volume_with_the_Fermi_level_at_the_conduction_band_Å3": {"r²SCAN": 9.3, "HSE06": 8.8, "PBEsol": 8.9}}, "hop": {"largest_moves_between_its_ends": "Li by (1.2, -1.2, -1.2) Å", "barrier_eV": {"r²SCAN": 1.39, "HSE06": 1.42, "PBEsol": 1.36}, "migration_dipole_eV": {"r²SCAN": [2.5, 2.5, 2.5, -2.3, 2.3, 2.3], "HSE06": [2.4, 2.4, 2.4, -2.3, 2.3, 2.3], "PBEsol": [2.3, 2.3, 2.3, -2.2, 2.2, 2.2]}, "migration_volume_Å3": {"r²SCAN": 2.8, "HSE06": 2.7, "PBEsol": 2.7}, "slopes_of_the_barrier": {"meV_per_%_of_biaxial_strain": {"(0 0 1), (0 1 0), (1 0 0)": {"r²SCAN": -38, "HSE06": -37, "PBEsol": -35}}, "meV_per_%_of_strain_under_uniaxial_stress": {"[1 1 0], [0 1 -1], [1 0 1]": {"r²SCAN": -42, "HSE06": -42, "PBEsol": -40}, "[1 -1 0], [1 0 -1], [0 1 1]": {"r²SCAN": 5, "HSE06": 5, "PBEsol": 6}}}, "classical_rates_with_an_assumed_prefactor_of_1e13_per_s": {"at_400_°C": {"log10_of_hops_per_s": {"r²SCAN": 2.6, "HSE06": 2.4, "PBEsol": 2.8}, "factor_at_1_GPa_of_pressure": {"r²SCAN": 0.74, "HSE06": 0.75, "PBEsol": 0.75}, "range_of_the_methods_in_decades": 0.5}}}, "agreement_of_the_methods": "Each of the defect's volumes and slopes has 3 methods. Of the 7 that aren't close to zero, they agree on every sign, and their range is a median 5% of the largest size.", "series_in_r²SCAN": {"hydrostatic_pressure": {"volume_change_%": [-1.5, 0.0, 1.5], "pressure_GPa": [2.18, 0.0, -2.04], "lowest_form": {"mean_distance_from_Li_to_its_4_nearest_B_Å": [2.106, 2.117, 2.129]}, "saddle": {"mean_distance_from_Li_to_its_3_nearest_B_Å": [2.077, 2.089, 2.102]}, "barrier_eV": [1.425, 1.388, 1.351]}, "biaxial_strain_on_(0 0 1)_unless_another_is_named": {"strain_%": [-2.0, -1.0, 0.0, 1.0, 2.0], "stress_GPa": [-7.02, -3.38, 0.0, 3.12, 6.01], "volume_change_per_unit_strain": 1.54, "lowest_form": {"mean_distance_from_Li_to_its_4_nearest_B_Å": [2.094, 2.106, 2.117, 2.129, 2.141]}, "saddle": {"mean_distance_from_Li_to_its_3_nearest_B_Å": [2.062, 2.076, 2.089, 2.102, 2.116]}, "barrier_eV": [1.46, 1.425, 1.388, 1.349, 1.309]}, "uniaxial_stress_along_[1 1 0]_unless_another_is_named": {"strain_%": [-1.0, 0.0, 1.0], "stress_GPa": [-3.29, 0.0, 3.1], "volume_change_per_unit_strain": 0.76, "lowest_form": {"mean_distance_from_Li_to_its_4_nearest_B_Å": [2.112, 2.117, 2.123]}, "saddle": {"direction": ["[1 -1 0]", null, "[1 1 0]"], "mean_distance_from_Li_to_its_3_nearest_B_Å": [2.085, 2.089, 2.098]}, "barrier_eV": [1.382, 1.388, 1.347]}}, "run_times": ["r²SCAN relaxation and search for lower states of the perfect supercell, in the DFT code (256 atoms): 276 s on 16 vCPUs (AMD EPYC).", "r²SCAN relaxation and search for lower states, in the DFT code (257 atoms): 577 s on 16 vCPUs (Intel Xeon).", "r²SCAN relaxations and searches for lower states under strain of the perfect supercell, in the DFT code, 4 runs (256 atoms): 374 to 637 s each on 16 vCPUs (AMD EPYC, Intel Xeon).", "r²SCAN relaxations and searches for lower states under strain, in the DFT code (257 atoms): 1,626 s on 16 vCPUs (AMD EPYC).", "r²SCAN saddle search and search for lower states, in the DFT code (257 atoms): 1,997 s on 16 vCPUs (Intel Xeon).", "r²SCAN saddle searches and searches for lower states under strain, in the DFT code (257 atoms): 2,187 s on 16 vCPUs (Intel Xeon).", "HSE06 relaxation and search for lower states of the perfect supercell, in the DFT code (256 atoms): 41 s on one H200.", "HSE06 relaxation and search for lower states, in the DFT code (257 atoms): 50 s on one H100.", "HSE06 saddle search and search for lower states, in the DFT code (257 atoms): 51 s on one H100.", "PBEsol relaxation and search for lower states of the perfect supercell, in the DFT code (256 atoms): 328 s on 16 vCPUs (AMD EPYC 9755).", "PBEsol relaxation and search for lower states, in the DFT code (257 atoms): 255 s on 16 vCPUs (Intel Xeon).", "PBEsol saddle search and search for lower states, in the DFT code (257 atoms): 263 s on 16 vCPUs (Intel Xeon)."]}